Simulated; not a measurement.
{"formula": "Rb2UO2I4", "space_group": "C2/m", "property": "Bader charges", "method": {"name": "r²SCAN+rVV10, with Bader's analysis of the density", "program": "our DFT code", "known_error": "In our tests on over 100 crystals, our DFT code's and VASP's mean charges of an element differed by 0.01 e in the median, and by about 0.3 e at most, in perchlorates, where our DFT code's match a calculation with all the electrons."}, "notes": ["A Bader charge is not an oxidation state: in a salt it's usually smaller, and in an alloy it also counts how the atoms share the space.", "Our own script averages the atoms' charges, and gives any maximum of the density on a bond between two like atoms of a non-metal or metalloid to those atoms.", "The values leave out spin–orbit coupling.", "The remaining notes are on the crystal's structure and ground state.", "Where empty 5f levels set the gap, that in r²SCAN+rVV10 can be far narrower than a hybrid functional's, and we haven't tested it against measurement.", "With spin–orbit coupling a gap in r²SCAN+rVV10 is usually too narrow, so it needn't be nearer the real one than the gap without."], "values": {"mean_charges_e": {"Rb": 0.85, "U": 2.63, "O": -0.93, "I": -0.62}, "mean_basin_volumes_Å3": {"Rb": 29.9, "U": 17.9, "O": 20.6, "I": 52.5}}, "structure": {"cell": {"a": 12.366, "b": 8.461, "c": 6.387, "beta": 97.51}, "sites": [["Rb", "4i", 0.3461, 0, 0.196], ["U", "2a", 0, 0, 0], ["O", "4i", 0.1168, 0, 0.8665], ["I", "8j", 0.1129, 0.2591, 0.2815]], "relaxed_in": "r²SCAN+rVV10", "starting_structure": "a calculated one from the Alexandria database"}, "ground_state": {"method": "r²SCAN+rVV10", "program": "our DFT code", "energy_above_hull_meV_per_atom": 67, "magnetic_order": "none"}, "run_times": {"this_property": ["Our DFT code, r²SCAN+rVV10 single point with Bader charges (9 atoms, 120 k-points): 90 s on 4 vCPUs (Intel Xeon)."]}}